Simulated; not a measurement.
{"formula": "Li3CuS2", "space_group": "Ibam", "property": "effective masses", "method": {"name": "r²SCAN without spin–orbit coupling or phonons, as the bare bands' conductivity masses, averaged over each edge's carriers at 300 K", "program": "The DFT code and BoltzTraP2 26.3.1", "known_error": "In our tests against HSE06 with spin–orbit coupling, r²SCAN's mean masses were 8% off for the electrons of 12 semiconductors and 13% off for the holes of nine, which were mostly too light."}, "notes": ["A carrier's mass is the harmonic mean over directions.", "The distance to the next band is the least at one k-point, among the states within 0.1 eV of the edge.", "Coordinates of k are in the reciprocal axes of the conventional cell.", "The remaining notes are on the crystal's structure and ground state.", "r²SCAN puts Cu's and Ag's filled d levels too high, so such a compound's gap is typically 0.6 to 1.1 eV too narrow, and can close."], "values": {"electron_mass_mₑ": 0.39, "electron_masses_by_direction_mₑ": {"along a": 0.36, "along c": 0.39, "along b": 0.41}, "electron_density_of_states_mass_mₑ": 0.51, "effective_density_of_conduction_states_at_300_K_per_cm3": 9.1e+18, "conduction_bottom_at": "Γ", "distance_to_the_next_conduction_band_eV": 0.63, "hole_mass_mₑ": 1.0, "hole_masses_by_direction_mₑ": {"along c": 0.55, "along b": 1.8, "along a": 1.9}, "hole_density_of_states_mass_mₑ": 1.1, "effective_density_of_valence_states_at_300_K_per_cm3": 3e+19, "valence_top_at": "zone-boundary point k = (0, 1, 0)", "distance_to_the_next_valence_band_eV": 0.36}, "structure": {"cell": {"a": 5.692, "b": 11.235, "c": 6.008}, "sites": [["Li", "4a", 0, 0, 0.25], ["Li", "8g", 0, 0.2642, 0.25], ["Cu", "4d", 0.5, 0, 0], ["S", "8j", 0.2283, 0.1331, 0]], "relaxed_in": "r²SCAN", "starting_structure": "a calculated one from the Materials Project"}, "ground_state": {"method": "r²SCAN", "program": "dft", "energy_above_hull_meV_per_atom": 7, "magnetic_order": "none"}, "run_times": {"this_property": ["r²SCAN single point with band energies (12 atoms, 48 k-points, bands at 54 k-points): 10 s on 4 vCPUs (Intel Xeon).", "r²SCAN single point with band energies, 5 runs (12 atoms, 48 k-points): from 5 s (bands at 127 k-points) to 18 s (bands at 320 k-points) on 16 vCPUs, summing to 51 s.", "BoltzTraP2, band interpolation and Boltzmann transport (12 atoms, 3 bands, 571 irreducible k-points): 21 s on 4 vCPUs (AMD EPYC).", "Together these used 16 vCPU-minutes."]}}